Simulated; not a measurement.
{"formula": "BaSn2IF5", "space_group": "Pmma", "property": "relaxed structure and formation energy", "method": {"name": "r²SCAN+rVV10", "program": "dft", "known_error": "On layered crystals in our tests, it missed measured formation enthalpies by 0.08 eV per atom and volumes by 1.9% on average; but in 131 F-rich crystals, r²SCAN+rVV10, mostly without a U, made every volume smaller than the measured one, by 6% on average. Its competing phases and elements may have used any of our builds. Put on one zero, their energies agreed within 0.13 meV per atom in nine of ten, but about one magnetic run in fifty ended in another state."}, "notes": ["The values with spin–orbit coupling rest on a further run, with no atom moved. All the others leave it out.", "The hull is built from a list of measured and predicted phases of these elements, in the same method. Most of those were relaxed by a learned potential and then loosely by DFT, which in a few left the potential's cell as it was.", "A label such as F1 counts that element's sites, in the structure's order.", "The formation energy is relative to bcc Ba, grey Sn, solid I₂ and F₂ molecules.", "Our list of phases has no other structure of this formula, so none was compared.", "The gap of a halide in r²SCAN+rVV10 is typically 25 to 35% too narrow, by our tests.", "With spin–orbit coupling a gap in r²SCAN+rVV10 is usually too narrow, so it needn't be nearer the real one than the gap without."], "caution": "Some of these results are doubtful; see the notes after them.", "values": {"formation_energy_eV_per_atom": -2.776, "energy_above_hull_meV_per_atom": 0, "cohesive_energy_eV_per_atom": 4.45, "band_gap_eV": 2.84, "gap_is_direct": true, "least_direct_gap_eV": 2.84, "density_g_per_cm3": 5.53, "volume_Å3_per_atom": 19.89, "magnetic_order": "none", "formation_energy_with_spin_orbit_eV_per_atom": -2.766, "band_gap_with_spin_orbit_eV": 2.71, "least_direct_gap_with_spin_orbit_eV": 2.71, "dimensions_of_bonding": 2, "is_polar": false, "nearest_neighbours_Å": {"Sn–F": 2.07, "Ba–F": 2.66, "I–F": 3.57}, "neighbours": {"Ba": "10 F (8 at 2.66 to 2.78 and 2 at 3.20 Å) and 1 I at 3.66 Å", "Sn": "4 F (1 at 2.07, 1 at 2.29 and 2 at 2.33 Å) and 2 I at 3.60 Å [2 more I at 3.84 Å]", "I": "2 F at 3.57 Å, 4 Sn at 3.60 Å and 1 Ba at 3.66 Å", "F1": "2 Sn at 2.29 Å (116° apart) and 2 Ba at 2.78 Å", "F2": "2 Sn at 2.33 Å (131° apart) and 2 Ba at 2.71 and 3.20 Å", "F3": "1 Sn at 2.07 Å and 2 Ba at 2.66 Å"}, "shortest_distances_of_other_pairs_Å": {"Sn–Sn": 3.83}, "lowest_mixture_of_other_formulas": [{"formula": "BaSnF4", "space_group": "P4/nmm", "share_of_atoms": 0.667, "formation_energy_eV_per_atom": -3.388, "structure_is_from": "the Materials Project"}, {"formula": "Sn2IF3", "space_group": "C222_1", "share_of_atoms": 0.222, "formation_energy_eV_per_atom": -1.976, "structure_is_from": "the Materials Project"}, {"formula": "SnI2", "space_group": "P3m1", "share_of_atoms": 0.111, "formation_energy_eV_per_atom": -0.523, "structure_is_by_analogy": true}], "energy_above_that_mixture_meV_per_atom": -20}, "structure": {"cell": {"a": 9.159, "b": 4.236, "c": 9.229}, "sites": [["Ba", "2e", 0.25, 0, 0.031], ["Sn", "4j", 0.0383, 0.5, 0.7042], ["I", "2e", 0.25, 0, 0.4277], ["F", "2f", 0.25, 0.5, 0.8353], ["F", "4i", 0.0588, 0, 0.8077], ["F", "4j", 0.0974, 0.5, 0.1161]], "relaxed_in": "r²SCAN+rVV10", "before_relaxation": {"source": "a calculated one from the Open Quantum Materials Database", "space_group": "Pmma", "cell": {"a": 9.042, "b": 4.225, "c": 8.964}, "sites": [["Ba", "2e", 0.25, 0, 0.029], ["Sn", "4j", 0.0353, 0.5, 0.6906], ["I", "2e", 0.25, 0, 0.44], ["F", "2f", 0.25, 0.5, 0.825], ["F", "4i", 0.0563, 0, 0.7992], ["F", "4j", 0.0992, 0.5, 0.1179]]}}, "notes_on_the_results": {"notes": ["A learned potential took the relaxation's first steps, and DFT finished it. Its relaxation looked for no distortion of lower symmetry, except any that an order of spins or orbitals brings. A separate calculation of its harmonic phonons, in the same method, gave an imaginary mode. That may mean that the crystal would distort at 0 K. These values are for the structure as given.", "Through its 1 I and 10 F, Ba shares faces with 2 Ba and 4 Sn, and edges with 2 Ba and 4 Sn. Through its 2 I and 4 F, Sn shares faces with 2 Ba, edges with 2 Ba and 3 Sn, and corners with 3 Sn (Sn–F/I–Sn 116 to 140°).", "The strongest bonds, judged by their lengths, form layers, and the shortest contact between those is Sn–Sn at 3.83 Å.", "The relaxed crystal is itself among the listed phases, one from OQMD.", "No moments survive from a start with parallel spins.", "The band gap is direct, at Γ."]}, "run_times": {"relaxation_and_ground_state": ["r²SCAN+rVV10 single point, 2 runs (18 atoms, 24 k-points): 14 s and 21 s (spin-polarised) on 4 vCPUs (AMD EPYC).", "r²SCAN+rVV10 relaxation, 2 runs (18 atoms): 10 s (108 k-points, 2 steps) and 13 s (24 k-points, 8 steps) on 16 vCPUs (AMD EPYC).", "r²SCAN+rVV10 single point with band energies (18 atoms, 24 k-points, bands at 52 k-points): 9 s on 16 vCPUs (AMD EPYC).", "r²SCAN+rVV10 single point with band energies (18 atoms, 24 k-points, bands at 4 k-points): 12 s on 4 vCPUs (AMD EPYC).", "r²SCAN+rVV10+SOC single point with band energies, 2 runs (18 atoms, 24 k-points): 10 s (bands at 10 k-points) and 23 s (with a search for the band edges over many further k-points) on 16 vCPUs (AMD EPYC).", "Together these used 20 vCPU-minutes."]}}